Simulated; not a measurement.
{"fragment": "SiH4", "formula": "SiH4", "face": "Mo₅Si₃(110)", "about": "Part of a network of reactions for the thermal atomic layer deposition of Mo5Si3 on itself. The slab was cut from the crystal at rev-vdW-DF2's lattice (a = 9.661, c = 4.905 Å), and is 6.8 Å thick, with its lowest 39% of atoms held and Si outermost. In rev-vdW-DF2 it had the lowest surface energy of 18 endings of 3 low-index faces that aren't polar, each in its smallest cell, at chemical potentials midway between those of the film's equilibria with its two neighbouring solids. In rev-vdW-DF2's tests of this slab with Cl, CO and an adatom, a finer k-mesh than the energies' moved an energy of adsorption by up to 0.01 eV (0.7%), a wider cell (where the site was the same) by 0.010 eV (0.5%), and more held layers by 0.11 eV (5.8%), where the percentages are of those energies' mean size.", "method": "Plane-wave PAW DFT. rev-vdW-DF2 made the structures and vibrations, from starts that learned potentials proposed, and r²SCAN+rVV10, optB88-vdW and RPBE are single points on those structures. optB88-vdW is close kin to rev-vdW-DF2, so their agreement shows little, and RPBE has no dispersion, so it binds large fragments too weakly. A star marks what is adsorbed. Each fragment is alone in its cell on a clean face, where a film that grows is crowded and rough. Energies are electronic, with no zero-point energy unless they say so. The slab is Mo30Si24, with its lowest 21 atoms held, in a cell of 1.01 nm² by 22.5 Å, with a dipole correction. Its k-mesh is 2×2 shifted for structures and 3×3 for energies, which are extrapolated from a Gaussian smearing of 0.2 eV. Each energy had a search for lower electronic states. rev-vdW-DF2's also tested for a magnet, and the other methods have spin only where it found one. Free molecules and solids were relaxed in rev-vdW-DF2 too, in cells and meshes of their own, and each method has one cutoff for them and the slab. Atoms count as bonded within 1.22 times the sum of their covalent radii plus 0.1 Å, and hollows of different stacking aren't told apart. Wavenumbers are with the slab held still, so by the reduced mass the stretch of a bond to one of its atoms is too low, by up to about half where that atom is much the lighter.", "search": "The learned potential PET-MAD relaxed 32 starts, which were made by bringing the free molecule down onto the face, and as that could put its centre on the slab, 24 more that were docked. It then tried 16 changes to the lowest. Another learned potential relaxed 96 more starts. DFT relaxed 2 of the proposed structures.", "known_errors": ["Against 9 binding energies of H, O and small molecules on Ru, Rh and Ir, derived from measurements, the mean absolute error was 0.33 eV (29% of the mean size) in rev-vdW-DF2, 0.49 (43%) in r²SCAN+rVV10, 0.33 (29%) in optB88-vdW and 0.29 (25%) in RPBE. In rev-vdW-DF2, all of them were too strong. RPBE's error is mostly that of NH₃ and two alkanes, which it binds too weakly or not at all. In rev-vdW-DF2, 7 differences between them of over 0.2 eV (0.61 on average) were 25% off, and 100% had the right sign. So rev-vdW-DF2 missed our pass mark (0.2 eV and 25%, with differences under 50% off and 85% right in sign). Trends between faces are barely tested. No measured case had a halogen, a precursor or a large ligand, or was on Mo or a compound.", "A random 75 early fragments were searched again, about three times as hard and from another seed. In rev-vdW-DF2 that found a state over 0.1 eV lower (3% of a mean formation energy) in 6 of them, by at most 0.8 eV. The larger ones among them had had about 50 to 65 starts on PET-MAD, where later ones have 112."], "first_starts_that_became_something_else_on_PET-MAD": {"SiH3* + H*": 18}, "adsorption_energy_eV": {"reaction": "SiH4(g) → SiH4*", "rev-vdW-DF2": -1.12, "r²SCAN+rVV10": -1.26, "optB88-vdW": -1.0, "RPBE": -0.52, "range": "0.74 eV, 76% of their mean size (0.26 eV without RPBE)", "signs": "agree"}, "desorption": {"about": "Whole, by detailed balance with an ideal gas, assuming that every collision sticks with no barrier, on 15 sites a nm². It may react sooner. The adsorbate's atoms vibrate harmonically on a rigid slab, with imaginary modes and those under 50 cm⁻¹ raised to that, which understates the entropy of what is loosely bound.", "°C": [200, 300, 400], "rev-vdW-DF2_zero_point_change_on_adsorbing_eV": 0.03, "free_energy_of_adsorption_at_10_Pa_eV": {"rev-vdW-DF2": [0.01, 0.24, 0.47], "r²SCAN+rVV10": [-0.12, 0.11, 0.34], "optB88-vdW": [0.13, 0.37, 0.6], "RPBE": [0.62, 0.85, 1.08]}, "log10_rate_constant_per_s": {"rev-vdW-DF2": [4.3, 6.2, 7.6], "r²SCAN+rVV10": [2.8, 5.1, 6.6], "optB88-vdW": [5.6, 7.3, 8.5], "RPBE": [10.7, 11.6, 12.2], "range": [7.9, 6.5, 5.6], "range_without_RPBE": [2.8, 2.2, 1.9]}}, "in_rev-vdW-DF2": {"bonded": "Si to 2 Mo; H to 1 Mo (×2)", "bonds_to_the_slab_Å": {"Si1–Mo(s)": [2.57, 2.57], "H3–Mo(s)": [1.8], "H5–Mo(s)": [1.8]}, "own_bonds_Å": {"Si1–H2": 1.5, "Si1–H3": 1.7, "Si1–H4": 1.5, "Si1–H5": 1.7}, "bader_charge_e": -0.31, "bader_charges_e": {"Si1": 1.96, "H2": -0.64, "H3": -0.49, "H4": -0.64, "H5": -0.49}, "work_function_eV": {"clean": 4.92, "with_it": 4.74}, "d_band_centre_of_the_bonded_atoms_when_clean_eV": -0.32, "largest_move_of_a_slab_atom_Å": 0.21, "wavenumbers_cm-1": "85 114 279 412 458 528 663 691 934 1042 1111 1549 1586 2119 2122", "structure_Å": "Si1 0.00 0.00 1.34; H2 0.70 -0.98 2.23; H3 1.46 0.75 0.90; H4 -0.70 0.98 2.23; H5 -1.46 -0.75 0.90; Mo(s) 0.98 1.01 -0.82; Mo(s) -0.99 -1.01 -0.82"}, "doubts": ["Some of these results are doubtful; see the notes after them."], "notes_on_the_results": {"doubts": ["In DFT 1 of its 2 starts didn't stay whole, and the lowest of those became SiH3* + H*, so this minimum may be a high and short-lived one, whose energy is no guide to how strongly the face binds it."]}, "run_times": ["a search for a fragment's poses with the learned potential PET-MAD (59 atoms): 253 s on 16 vCPUs (AMD EPYC).", "relaxations with a learned potential, and not DFT (59 atoms): 12 s on one shared H100.", "rev-vdW-DF2 relaxation of a slab, 3 runs (54 to 59 atoms): 20 to 150 s each on 16 vCPUs (AMD EPYC, Intel Xeon).", "rev-vdW-DF2 single point on a slab, with a search for lower electronic states, 3 runs (54 to 59 atoms): 14 to 234 s each on 16 vCPUs (AMD EPYC, Intel Xeon).", "r²SCAN+rVV10 single point on a slab, with a search for lower electronic states, 2 runs (54 to 59 atoms): 61 to 105 s each on 16 vCPUs (AMD EPYC, Intel Xeon).", "optB88-vdW single point on a slab, with a search for lower electronic states, 2 runs (54 to 59 atoms): 19 to 40 s each on 16 vCPUs (AMD EPYC, Intel Xeon).", "RPBE single point on a slab, with a search for lower electronic states, 2 runs (54 to 59 atoms): 16 to 60 s each on 16 vCPUs (AMD EPYC, Intel Xeon).", "rev-vdW-DF2 force constants of an adsorbate by finite differences in the DFT code (59 atoms): 298 s on 16 vCPUs (AMD EPYC)."]}